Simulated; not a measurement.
{"formula": "AgGa3Al", "space_group": "P6_3mc", "property": "optical response and colour of a metal", "method": {"name": "r²SCAN", "program": "dft", "known_error": "In our tests on 21 metals, its reflectance near 633 nm missed the measured one by 4 percentage points in the median, but by 19 to 28 in copper, TiN and AuAl₂, and in an earlier test by 38 in VN."}, "notes": ["The spectrum is that of independent particles, without local fields or spin–orbit coupling. The free electrons' damping isn't calculated, but taken as 0.1 eV. The transitions between bands are smeared by 0.1 eV, and their lifetimes, which would smooth peaks and dips, are left out.", "A reflectance is a flat surface's at normal incidence, and the colour is that of its mirror reflection in daylight. They and ε are means over polarisations. The film is free-standing and has that mean ε, and the sunlight is AM1.5G. The sphere is far smaller than the wavelength, and a value for a range is a mean over photon energy.", "r²SCAN puts the filled d bands of Ag too high, so any transitions from them begin too low, in a true metal by some tenths of an eV.", "The lowest plasmon is taken as the first energy at which ε₁ rises through zero with an ε₂ under 2, or under 5 if that zero is sharp. The strongest peak of energy loss can lie far higher. Over 8 eV ε₁ often grazes zero, so the plasmon can be many eV wide, and another zero could have counted. Its energy hasn't been tested against measurement."], "values": {"unscreened_plasma_energy_of_free_electrons_eV": 8.99, "least_unscreened_plasma_energy_over_polarisations_eV": 8.85, "polarisation_of_plasmon_and_onset": "none, as they are those of the mean ε", "lowest_plasmon_eV": 13.71, "interband_onset_eV": null, "reflectance_percent": {"450 nm": 88, "550 nm": 90, "633 nm": 90, "650 nm": 89}, "permittivity_at_633_nm": {"ε1": -54, "ε2": 25}, "interband_ε2": {"0.5 eV": 189, "0.75 eV": 190, "1 eV": 103, "1.25 eV": 64, "1.5 eV": 41, "2 eV": 21, "3 eV": 6.0, "5 eV": 1.6}, "plasmonic_quality_−ε1/ε2_at_633_nm": 2.1, "colour_CIELAB": {"L*": 96, "a*": 0, "b*": 1, "C*": 1}, "sunlight_absorbed_by_an_opaque_piece_percent": 11, "daylight_through_a_10_nm_film_percent": 9, "width_of_hyperbolic_range_eV": 0.0, "absorption_of_a_small_sphere_in_water_um2_per_um3": {"400 to 700 nm": 3.0, "700 to 1350 nm": 0.88}, "mean_interband_ε2_from_800_to_2500_nm": 113}, "structure": {"cell": {"a": 2.939, "c": 22.727}, "sites": [["Ag", "2b", "1/3", "2/3", 0], ["Ga", "2a", 0, 0, 0.1009], ["Ga", "2b", "1/3", "2/3", 0.4006], ["Ga", "2b", "1/3", "2/3", 0.704], ["Al", "2a", 0, 0, 0.3031]], "relaxed_in": "r²SCAN", "starting_structure": "a calculated one from the Alexandria database"}, "ground_state": {"method": "r²SCAN", "program": "dft", "energy_above_hull_meV_per_atom": 99, "magnetic_order": "none"}, "notes_on_the_results": {"notes": ["The free electrons' plasma energy is 8.99 eV (8.9 across c and 9.2 along c). With the transitions between bands, the lowest plasmon lies at 13.71 eV, where the mean ε₁ rises through zero and ε₂, with the free electrons' part, is 0.38.", "The mean ε₂ of the transitions between bands is already over 1 at 0.3 eV, the lowest energy that is looked at, so no onset is given. A clear window, in which it stays under 1 just above the plasmon, is looked for only where the plasmon lies under 5 eV.", "At 633 nm, depending on the polarisation, it reflects 92% across c and 86% along c, a contrast of 6 points.", "The absorption of a small sphere of it in water has no strong, clear peak between 0.5 and 5 eV, but rises to 61 μm² per μm³ by 5 eV. The sphere's plasmon needs ε₁ near −3.5 and a small ε₂."]}, "run_times": {"this_property": ["r²SCAN single point with independent-particle optics (10 atoms, 450 k-points, 117 bands, k·p interpolation between the k-points): 2.7 min on 4 vCPUs (AMD EPYC)."]}}